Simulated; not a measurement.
{"film": "amorphous La₂O₃", "guest": "Os", "charge": "+2", "method": "Plane-wave PAW DFT in our DFT code, at Γ, in fixed periodic cells with one added atom of the guest. Many starts were proposed by a learned potential, and r²SCAN found every structure here, with a cutoff of 330 eV, coarse grids and a held total spin. Energies are single points at those structures, with a free spin and the program's search for lower electronic states, in r²SCAN, r²SCAN+rVV10 and PBEsol at 570 eV, and in HSE06 and DD-PBE0 at 510 eV. (The cutoffs are smooth, and the program's warnings quote their upper ends, 10% higher.) Another method may prefer another site, spin or path than r²SCAN's. DD-PBE0 is PBE0 with 1/ε∞ of exact exchange, here 0.24. A full shell with a wide gap was tested for a magnetic state only in r²SCAN. There is no spin–orbit coupling, and no thermal or zero-point term. A cell's highest filled and lowest empty Kohn–Sham levels are given where they lie at the guest, shifted for its images, which can put them outside the gap.", "cells": "The film is modelled by 6 periodic cells, with no surface, which were chosen from 9 for a low energy and a wide gap. First the learned potential PET-MAD-S 1.6 quenched them from the melt at a median rate of about 400 K/ps, with springs to keep hot anions from pairing. r²SCAN, in an earlier build of our DFT code, then aged each by keeping whichever of over 100 local disturbances lowered it, and r²SCAN+rVV10 relaxed it to zero stress. This record uses 2 of them. Cell 3 is left out, as its film partly crystallised during the searches.", "check_against_measurements": "This film and charge haven't been checked. In the method's main check, which it missed, singly charged ions' barriers in SiO₂ and As₂Se₃ were about a quarter too low. Six looser comparisons were from 56% too low to 31% too high, and four disputed or doubtful measurements were missed by factors of 2 to 9.", "known_errors": "Cells' barriers scatter by a median 21% of their mean. A missed chain leaves a barrier too high, and a missed site too low. Searched twice as hard from another seed, 11 barriers under 2.8 eV moved by a mean of 7% (37% at worst). Higher ones are usually too high: 11 moved by a mean of 12% (39% at worst), mostly downwards. The RPA, at r²SCAN's structures, differed from 113 full shells' barriers by a mean of 4%, and VASP's r²SCAN from 14 barriers by 1%. In cells four times as large, 9 barriers at charge +1 moved by a mean of 1.4%, and 3 other saddles weren't found again. Real films have rarer and deeper traps, and other defects, than a few small cells do.", "film_alone": {"atoms_in_a_cell": {"La": 42, "O": 63}, "density_g_per_cm3": 6.28, "r²SCAN_permittivity_at_Γ_as_a_median_of_three_cells": {"static": 26.45, "optical": 4.24}, "gap_at_Γ_eV": {"r²SCAN": 3.83, "r²SCAN+rVV10": 3.76, "PBEsol": 3.34, "HSE06": 4.85, "DD-PBE0": 5.5}}, "definitions": "A cell's barrier is the highest top on the lowest chain of hops found that takes the guest from its lowest site to a site at least 10 Å away, and counts from the lowest site. The search, in r²SCAN, pulled the guest from the low sites in many directions, ran elastic bands between some of them, converged the saddles that mattered, and relaxed to both sides of each. The other methods were run only at the first site and r²SCAN's one or two highest tops, so they can miss their own highest. It's that atom's own barrier, with no field and no other defect. The charge is the whole cell's, and the barrier has no correction for its images. The film's strain energy is that of its atoms as they stand, with the guest taken away, over the untouched film. Its lasting change compares the last site with the first, each emptied and relaxed. Two of the film's atoms count as bonded up to 0.33 Å over their covalent radii's sum, unless both are Si, Ge, B or P and they share two or more N, O or C neighbours. A bond is listed as broken or made only if their distance also changes by over 0.5 Å, and a metal's contacts with metals, Si or Ge aren't listed.", "this_charge's_mean_energy_over_the_stablest_at_mid-gap_eV": {"r²SCAN": 0.0, "HSE06": 0.03}, "methods_spread_percent_of_r²SCAN's": 10, "methods_agree_on_the_cells'_order": false, "rates": {"about": "log₁₀ of the rate a second of such a move, from each method's mean barrier, with an assumed prefactor of 10¹³ a second, no field, and the film and the charge unchanged. An error of 0.2 eV is 1.5 powers of ten at 400 °C.", "100 °C": {"r²SCAN": -52.5, "r²SCAN+rVV10": -52.8, "PBEsol": -48.3, "HSE06": -54.7, "DD-PBE0": -54.8, "r²SCAN's_slowest_and_fastest_cells": [-52.5, -52.5]}, "400 °C": {"r²SCAN": -23.3, "r²SCAN+rVV10": -23.5, "PBEsol": -21.0, "HSE06": -24.5, "DD-PBE0": -24.6, "r²SCAN's_slowest_and_fastest_cells": [-23.3, -23.3]}}, "by_cell": {"cell 1": {"search": "8 paths that a learned potential proposed, 139 pulls and 7 bands met 181 sites and 28 converged saddles, in 14,771 force calls, of which the last 5,380 gained little or nothing.", "r²SCAN": {"lowest_site": {"film's_bonds_changed": {"broken": {"La–O": 10}, "made": {"La–O": 8}}, "neighbours_Å": "O 1.93, O 2.02, O 2.06, O 2.10, La 3.59", "guest's_Bader_charge_e": 0.94, "cell's_moment_μB": 2.0, "guest's_Hirshfeld_moment_μB": 1.43, "highest_filled_level": {"over_the_film's_valence_edge_eV": 1.47, "share_on_the_guest": 0.63}, "lowest_empty_level": {"over_the_film's_valence_edge_eV": 2.68, "share_on_the_guest": 0.58}, "film's_strain_energy_eV": 4.28, "atoms_within_3.6_Å_of_the_guest_xyz": "O -0.01 -1.91 -0.25; O 0.15 1.96 0.49; O -2.05 0.02 0.08; O 2.10 0.09 0.05; La 1.88 0.16 2.43; La -1.83 2.52 -0.87; La 2.18 2.25 -1.18; La -2.40 0.63 2.34; La 2.81 -1.37 -1.66; O -0.29 -0.05 3.55; La -0.49 0.32 -3.54"}, "highest_top": {"distance_from_the_lowest_site_Å": 8.1, "film's_bonds_changed_since_then": {"broken": {"La–O": 19}, "made": {"La–O": 20}}, "neighbours_Å": "O 1.84, O 1.95, O 1.96, La 2.79, La 2.81, La 2.93", "guest's_Bader_charge_e": 0.88, "cell's_moment_μB": 2.0, "guest's_Hirshfeld_moment_μB": 1.27, "highest_filled_level": {"over_the_film's_valence_edge_eV": 0.94, "share_on_the_guest": 0.51}, "lowest_empty_level": {"over_the_film's_valence_edge_eV": 2.15, "share_on_the_guest": 0.51}, "film's_strain_energy_eV": 7.07, "atoms_within_3.6_Å_of_the_guest_xyz": "O 0.17 -0.58 -1.73; O 1.38 0.72 1.19; O -1.19 0.31 1.52; La 2.32 -1.49 -0.38; La -2.73 0.47 -0.43; La 0.56 2.87 -0.21; O 0.85 -2.93 0.86; La 0.48 -0.37 3.23; O -2.35 -2.18 0.81; O -2.02 1.87 -2.13"}, "hops": [{"top_eV": 3.77, "top_is": "the highest point of a pull or a band, as no saddle converged", "neighbours_at_the_top_Å": "O 1.94, O 2.03, O 2.06, O 2.39, La 2.89", "next_site_eV": 1.07, "neighbours_there_Å": "O 1.93, O 2.01, O 2.04, O 2.13, La 2.87", "guest_moves_Å": 2.1, "film's_largest_move_Å": 1.5, "lesser_sites_passed": 2}, {"top_eV": 4.83, "top_is": "the highest point of a pull or a band, as no saddle converged", "neighbours_at_the_top_Å": "O 1.89, O 1.91, O 2.01, La 2.77", "next_site_eV": 2.01, "neighbours_there_Å": "O 1.97, O 1.97, O 2.01, O 2.12, La 2.91, La 2.92", "guest_moves_Å": 3.4, "film's_largest_move_Å": 1.4, "lesser_sites_passed": 2}, {"top_eV": 4.69, "top_is": "the highest point of a pull or a band, as no saddle converged", "neighbours_at_the_top_Å": "O 1.94, O 1.94, O 1.99, La 2.94", "next_site_eV": 1.96, "neighbours_there_Å": "O 1.93, O 2.03, O 2.06, O 2.13, La 2.74, La 2.93", "guest_moves_Å": 3.5, "film's_largest_move_Å": 1.9, "lesser_sites_passed": 1}, {"top_eV": 4.85, "neighbours_at_the_top_Å": "O 1.84, O 1.95, O 1.96, La 2.79, La 2.81, La 2.93", "next_site_eV": 0.84, "neighbours_there_Å": "O 1.95, O 1.96, O 2.12, O 2.13", "guest_moves_Å": 3.5, "film's_largest_move_Å": 2.1, "lesser_sites_passed": 1}, {"top_eV": 3.34, "top_is": "the highest point of a pull or a band, as no saddle converged", "neighbours_at_the_top_Å": "O 1.95, O 2.12, O 2.19, O 2.29, O 2.56, La 3.12", "next_site_eV": 0.68, "neighbours_there_Å": "O 1.94, O 1.97, O 2.12, O 2.14", "guest_moves_Å": 0.1, "film's_largest_move_Å": 1.5}, {"top_eV": 3.65, "neighbours_at_the_top_Å": "O 1.96, O 2.00, O 2.12, O 2.43, O 2.54", "next_site_eV": 3.02, "neighbours_there_Å": "O 1.96, O 1.97, O 2.06, O 2.12, La 2.90", "guest_moves_Å": 1.3, "film's_largest_move_Å": 1.8}], "film's_bonds_changed_at_the_end": {"broken": {"La–O": 23}, "made": {"La–O": 20}}, "lasting_change_in_the_film_eV": 1.32}}, "cell 2": {"search": "124 pulls and 12 bands met 124 sites and 9 converged saddles, in 11,283 force calls, of which the last 5,541 gained little or nothing.", "r²SCAN": {"lowest_site": {"film's_bonds_changed": {"broken": {"La–O": 13}, "made": {"La–O": 11}}, "neighbours_Å": "O 1.96, O 2.00, O 2.01, O 2.12, La 3.50", "guest's_Bader_charge_e": 0.96, "cell's_moment_μB": 2.0, "guest's_Hirshfeld_moment_μB": 1.41, "highest_filled_level": {"over_the_film's_valence_edge_eV": 1.63, "share_on_the_guest": 0.58}, "lowest_empty_level": {"over_the_film's_valence_edge_eV": 2.72, "share_on_the_guest": 0.57}, "film's_strain_energy_eV": 3.45, "atoms_within_3.6_Å_of_the_guest_xyz": "O 1.31 0.02 1.46; O -1.30 -0.28 -1.49; O -1.49 0.22 1.33; O 1.67 -0.24 -1.29; La -0.08 -1.72 2.55; La 0.07 1.59 -2.72; O -1.52 2.65 -1.03; La -0.08 -2.76 -1.68; La 2.90 1.65 0.07; La 2.76 -1.84 0.35; O -0.18 -3.25 0.80; La -3.20 1.08 -0.35; La -0.13 3.42 0.70"}, "highest_top": {"distance_from_the_lowest_site_Å": 6.8, "film's_bonds_changed_since_then": {"broken": {"La–O": 20}, "made": {"La–O": 19}}, "neighbours_Å": "O 1.80, O 1.89, O 2.06, La 2.80", "guest's_Bader_charge_e": 0.78, "cell's_moment_μB": 2.0, "guest's_Hirshfeld_moment_μB": 1.15, "highest_filled_level": {"over_the_film's_valence_edge_eV": 1.17, "share_on_the_guest": 0.43}, "lowest_empty_level": {"over_the_film's_valence_edge_eV": 1.86, "share_on_the_guest": 0.5}, "film's_strain_energy_eV": 5.88, "atoms_within_3.6_Å_of_the_guest_xyz": "O 0.83 -1.37 0.83; O -0.19 1.75 -0.67; O -1.96 -0.49 0.36; La -1.59 1.68 1.56; La -1.18 -2.66 -0.59; La 1.16 1.10 -2.79; La 2.27 0.15 2.33; O 0.61 2.05 2.50; O 0.37 -2.30 -2.33; La 2.50 -2.21 -0.97; La 1.61 3.13 0.58"}, "hops": [{"top_eV": 3.1, "neighbours_at_the_top_Å": "O 1.82, O 1.83, La 3.11, La 3.12", "next_site_eV": 2.28, "neighbours_there_Å": "O 1.93, O 1.94, O 2.07, O 2.15, La 2.79, La 2.87", "guest_moves_Å": 2.1, "film's_largest_move_Å": 0.6}, {"top_eV": 3.92, "top_is": "the highest point of a pull or a band, as no saddle converged", "neighbours_at_the_top_Å": "O 1.87, O 1.90, O 2.02, La 2.81, La 2.84", "next_site_eV": 2.28, "neighbours_there_Å": "O 1.89, O 1.97, O 2.09, O 2.15, La 2.92", "guest_moves_Å": 1.7, "film's_largest_move_Å": 1.7}, {"top_eV": 4.17, "top_is": "the highest point of a pull or a band, as no saddle converged", "neighbours_at_the_top_Å": "O 1.93, O 2.04, O 2.06, O 2.21", "next_site_eV": 1.77, "neighbours_there_Å": "O 1.91, O 2.01, O 2.07, O 2.15", "guest_moves_Å": 2.2, "film's_largest_move_Å": 1.1, "lesser_sites_passed": 1}, {"top_eV": 4.85, "neighbours_at_the_top_Å": "O 1.80, O 1.89, O 2.06, La 2.80", "next_site_eV": 2.68, "neighbours_there_Å": "O 1.91, O 2.01, O 2.07, O 2.12, La 2.86", "guest_moves_Å": 4.6, "film's_largest_move_Å": 1.7, "lesser_sites_passed": 4}, {"top_eV": 4.17, "top_is": "the highest point of a pull or a band, as no saddle converged", "neighbours_at_the_top_Å": "O 1.83, O 1.98, O 2.25, O 2.53, La 2.99, La 3.20", "next_site_eV": 1.6, "neighbours_there_Å": "O 1.94, O 2.01, O 2.07, O 2.08", "guest_moves_Å": 1.9, "film's_largest_move_Å": 1.7, "lesser_sites_passed": 3}, {"top_eV": 4.09, "top_is": "the highest point of a pull or a band, as no saddle converged", "neighbours_at_the_top_Å": "O 1.91, O 1.99, O 2.13, O 2.21, La 2.90", "next_site_eV": 2.88, "neighbours_there_Å": "O 1.94, O 1.99, O 2.02, O 2.05, La 2.91, La 3.09", "guest_moves_Å": 2.4, "film's_largest_move_Å": 2.4, "lesser_sites_passed": 3}], "film's_bonds_changed_at_the_end": {"broken": {"La–O": 20}, "made": {"La–O": 19}}, "lasting_change_in_the_film_eV": 0.04}}}, "doubts": ["Some of these results are doubtful; see the notes after them."], "notes_on_the_results": {"doubts": ["In cell 1 the guest leaves the film damaged, so a lower way probably exists, which may be a collective one."]}, "run_times": ["further relaxations at one charge, in r²SCAN at the searches' cutoff, in our DFT code, 2 runs (106 atoms): 303 to 340 s each on one H100.", "a stretch of the search for hops, in r²SCAN at the searches' cutoff, in our DFT code, 4 runs (106 atoms): 1,023 to 2,207 s each on one H100.", "searches for saddles and their ends with a learned potential, and not DFT, 4 runs (106 atoms): 716 to 976 s each on one shared H100.", "saddles from proposed paths, in r²SCAN at the searches' cutoff, in our DFT code (106 atoms): 799 s on one H100.", "single points in r²SCAN, with the search for lower states, in our DFT code, 8 runs (105 to 106 atoms): 234 to 2,413 s each on 8 vCPUs (AMD EPYC 9755).", "single points in r²SCAN, then r²SCAN+rVV10, then PBEsol, with the search for lower states, in our DFT code, 5 runs (106 atoms): 605 to 961 s each on 8 vCPUs (AMD EPYC 9755).", "single points in HSE06, then DD-PBE0, with the search for lower states, in our DFT code, 5 runs (106 atoms): 48 to 70 s each on one H100.", "relaxations of the film with the guest taken out, in r²SCAN at the searches' cutoff, in our DFT code, 2 runs (105 atoms): 1,227 to 1,467 s each on 4 vCPUs (AMD EPYC 9755)."]}